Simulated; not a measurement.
{"formula": "Y11Al2Ge8", "space_group": "I4/mmm", "property": "core-level shift in X-ray photoemission", "of": {"line": "Al 2p", "reference": "aluminium, in space group 225"}, "method": {"name": "r²SCAN without spin–orbit coupling, with a core electron lifted to the Fermi level on one atom in a supercell of 42 atoms, and the valence electrons relaxed (ΔSCF). Our own script subtracts the reference crystal's result", "program": "VASP 6.6.1", "known_error": "In our tests on 43 lines of metals it missed the measured shifts by 0.3 eV on average, and Pd's and Pt's in intermetallics were about 0.6 too high."}, "notes": ["A positive shift is a higher binding energy than the reference's. The initial-state part is from the level's depth in the ground state, and the screening part is positive where the hole is screened less well than in the reference. Satellites, vibrations and surfaces are left out.", "The level's depth is from the crystal's own cell, and the screening part from two runs of the supercell with the same settings, with the hole and without. There the hole's atom is a species of its own, and the others may have softer PAW files.", "The reference was calculated at its measured structure."], "values": {"binding_energy_from_the_fermi_level_eV": 71.77, "binding_energy_shift_eV": -0.93, "initial_state_part_eV": -0.91, "screening_part_eV": -0.02, "counted_from": "the Fermi level", "reference_counted_from": "the Fermi level"}, "structure": {"cell": {"a": 11.021, "c": 16.301}, "sites": [["Y", "4e", 0, 0, 0.335], ["Y", "8h", 0.1755, 0.1755, 0], ["Y", "16n", 0, 0.2521, 0.1909], ["Y", "16n", 0, 0.3306, 0.3987], ["Al", "8h", 0.3796, 0.3796, 0], ["Ge", "4d", 0, 0.5, 0.25], ["Ge", "4e", 0, 0, 0.1198], ["Ge", "8i", 0.3541, 0, 0], ["Ge", "16m", 0.206, 0.206, 0.3234]], "relaxed_in": "r²SCAN", "starting_structure": "a calculated one from the Materials Cloud three-dimensional crystals database, as copied in the data set Massive Atomic Diversity"}, "ground_state": {"method": "r²SCAN", "program": "our DFT code", "energy_above_hull_meV_per_atom": 20, "magnetic_order": "none"}, "run_times": {"this_property": ["VASP, r²SCAN ground state with its core levels, 2 runs: 12 s (1 atom, 23×23×23 k-mesh) and 40 min (42 atoms, 5×5×5 k-mesh) on 16 vCPUs (AMD EPYC).", "VASP, r²SCAN ΔSCF core-level binding energy from a ground state and a core-hole run, 2 runs: 77 s (27 atoms, 4×4×4 k-mesh) and 4.1 min (42 atoms, 3×3×3 k-mesh) on 16 vCPUs (AMD EPYC).", "Together these used 12 vCPU-hours.", "Its runs, timed or not, include those on its reference."]}}